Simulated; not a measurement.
{"step": "CH2NCH* → CH2N* + CH*", "face": "CsCl-type RuSi(110)", "about": "Part of a network of reactions for the thermal atomic layer deposition of RuSi on itself. The slab was cut from the crystal at rev-vdW-DF2's lattice (a = 2.931 Å), and is 6.3 Å thick, with its lowest 50% of atoms held and Ru and Si outermost. In rev-vdW-DF2 it had the lowest surface energy of 8 endings of 5 low-index faces that aren't polar, each in its smallest cell, at chemical potentials midway between those of the film's equilibria with its two neighbouring solids. In rev-vdW-DF2's tests of this slab with Cl, CO and an adatom, a finer k-mesh than the energies' moved an energy of adsorption by up to 0.03 eV (1.5%), a wider cell (where the site was the same) by 0.02 eV (1.1%), and more held layers by 0.04 eV (2.2%), where the percentages are of those energies' mean size. The film is taken to be this form of the crystal, though it may grow in another, or be amorphous.", "method": "Plane-wave PAW DFT in our DFT code. rev-vdW-DF2 made the structures and vibrations, from starts that learned potentials proposed, and r²SCAN+rVV10, optB88-vdW and RPBE are single points on those structures. optB88-vdW is close kin to rev-vdW-DF2, so their agreement shows little, and RPBE has no dispersion, so it binds large fragments too weakly. A star marks what is adsorbed. Each fragment is alone in its cell on a clean face, where a film that grows is crowded and rough. Energies are electronic, with no zero-point energy unless they say so. The slab is Ru32Si32, with its lowest 32 atoms held, in a cell of 0.97 nm² by 22.5 Å, with a dipole correction. Its k-mesh is 2×2 shifted for structures and 3×3 for energies, which are extrapolated from a Gaussian smearing of 0.2 eV. Each energy had a search for lower electronic states. rev-vdW-DF2's also tested for a magnet, and the other methods have spin only where it found one. Wavenumbers are with the slab held still, so by the reduced mass the stretch of a bond to one of its atoms is too low, by up to about half where that atom is much the lighter. Reactants and products are each at their lowest found, and apart, from runs that aren't among those timed here. Atoms count as bonded within 1.22 times the sum of their covalent radii plus 0.1 Å, and hollows of different stacking aren't told apart.", "search": "The learned potential PET-MAD began 18 scans and 40 guesses with the bonds half made, and refined the lowest, which it also tried at 24 other places. Another learned potential climbed from 32 copies of the lowest tops. DFT tried 3 of the lowest paths, and a lower one may exist. Moves between sites and conformers are taken to be faster than the step. One calculator jumped between all these structures, which is the likely cause of any warning on its trajectory's energy.", "known_errors": ["Against 15 barriers of small molecules on Ru, Rh, Ir and NiAl, derived from measurements (three are those of functionals that match molecular beams, one of them RPBE), the mean absolute error was 0.41 eV (46% of the mean size) in rev-vdW-DF2, 0.50 (55%) in r²SCAN+rVV10, 0.35 (39%) in optB88-vdW and 0.16 (18%) in RPBE. On average rev-vdW-DF2 put the 7 from the gas 0.56 eV (77%) too low, the 5 splittings on the surface 0.29 eV (31%) too low and the 3 recombinations 0.28 eV (22%) too high. In rev-vdW-DF2, 29 differences between them of over 0.2 eV (0.87 on average) were 58% off, and 86% had the right sign. So rev-vdW-DF2 missed our pass mark (0.2 eV and 25%, with differences under 50% off and 85% right in sign). RPBE met it. Trends between faces are barely tested. No measured case had a halogen, a precursor or a large ligand, or was on Mo or a silicide.", "A random 162 steps were searched again on PET-MAD alone, about three times as hard and from another seed. In rev-vdW-DF2 its top was over 0.1 eV lower (about 14% of a typical barrier) in 24, and that much higher in 11. Only 10 of the lower ones were converged saddles that lead to the products, and those were at most 0.5 eV lower.", "As a test of the program alone, VASP made r²SCAN+rVV10 single points on the same structures for 1099 steps of smaller fragments without spin. Its barriers differed from our DFT code's by a mean 0.004 eV (0.6% of their mean size), and by at most 0.03."], "outcome": "The top is a saddle that was converged on DFT's forces, with a negative curvature along its mode. DFT relaxations from its two sides gave the structures before and after it. Those could stop at 0.05 eV/Å, so either may be a shelf and no true minimum.", "top_above_the_reactants_eV": {"rev-vdW-DF2": 0.99, "r²SCAN+rVV10": 0.99, "optB88-vdW": 1.03, "RPBE": 1.29, "range": "0.30 eV, 28% of their mean size (0.04 eV without RPBE)"}, "reaction_energy_eV": {"rev-vdW-DF2": -0.49, "r²SCAN+rVV10": -0.6, "optB88-vdW": -0.45, "RPBE": -0.15, "range": "0.45 eV, 107% of their mean size (0.15 eV without RPBE)", "signs": "agree"}, "rates": {"about": "By transition-state theory, at kT/h over the highest in free energy of the top and the two sides, with no tunnelling, diffusion or count of equivalent paths. Where two fragments meet, a constant is per site, and is to be multiplied by both coverages. The adsorbate's atoms vibrate harmonically on a rigid slab, with imaginary modes and those under 50 cm⁻¹ raised to that, which understates the entropy of what is loosely bound.", "°C": [200, 300, 400], "forward": {"rev-vdW-DF2_zero_point_change_to_the_top_eV": -0.07, "rev-vdW-DF2_prefactor_over_the_top_at_300_°C_per_s": "2.7e+12", "log10_rate_constant_per_s": {"rev-vdW-DF2": [2.7, 4.4, 5.6], "r²SCAN+rVV10": [2.6, 4.3, 5.6], "optB88-vdW": [2.2, 4.0, 5.3], "RPBE": [-0.5, 1.7, 3.4], "range": [3.2, 2.7, 2.2], "range_without_RPBE": [0.5, 0.4, 0.3]}}, "backward": {"rev-vdW-DF2_zero_point_change_to_the_top_eV": -0.02, "rev-vdW-DF2_prefactor_over_the_top_at_300_°C_per_s": "7.7e+12", "log10_rate_constant_per_s": {"rev-vdW-DF2": [-2.7, 0.1, 2.0], "r²SCAN+rVV10": [-3.9, -0.9, 1.1], "optB88-vdW": [-2.7, 0.1, 2.0], "RPBE": [-2.2, 0.5, 2.3], "range": [1.7, 1.4, 1.2], "range_without_RPBE": [1.2, 1.0, 0.9]}}}, "in_rev-vdW-DF2": {"apart": {"CH2NCH*": "C to 1 Ru and 1 Si; N to 1 Ru", "CH2N*": "C to 1 Ru; N to 2 Ru and 1 Si", "CH*": "C to 2 Ru and 1 Si"}, "along_the_path": {"before": {"eV_against_the_top_on_the_structures_mesh": -0.88, "parting_C1–N3_Å": 1.39, "bonded": "C to 1 Ru and 1 Si; N to 1 Ru and 1 Si; C to 1 Ru"}, "top": {"eV_against_the_top_on_the_structures_mesh": 0.0, "parting_C1–N3_Å": 1.88, "bonded": "C to 1 Ru and 1 Si; N to 1 Ru and 1 Si; C to 1 Ru"}, "after": {"eV_against_the_top_on_the_structures_mesh": -1.58, "parting_C1–N3_Å": 2.9, "bonded": "C to 2 Ru and 1 Si; N to 2 Ru and 1 Si; C to 1 Ru"}}, "at_the_top": {"bonds_to_the_slab_Å": {"C1–Si(s)": [1.84], "C1–Ru(s)": [2.06], "N3–Si(s)": [1.81], "N3–Ru(s)": [2.07], "C4–Ru(s)": [2.24]}, "own_bonds_Å": {"C1–H2": 1.09, "C1–N3": 1.88, "N3–C4": 1.41, "C4–H5": 1.1, "C4–H6": 1.09}, "bader_charge_e": -1.78, "bader_charges_e": {"C1": -0.89, "H2": 0.09, "N3": -1.27, "C4": 0.22, "H5": 0.04, "H6": 0.04}, "work_function_eV": {"clean": 5.14, "with_it": 4.65}, "d_band_centre_of_the_bonded_atoms_when_clean_eV": -1.33, "largest_move_of_a_slab_atom_Å": 0.3, "wavenumbers_cm-1": "581i 209 234 361 433 525 530 625 687 715 896 932 1094 1139 1425 2970 3065 3082", "structure_Å": "C1 0.00 0.00 1.24; H2 0.27 0.04 2.30; N3 -1.14 -1.48 1.14; C4 -1.26 -2.66 1.91; H5 -2.22 -2.76 2.44; H6 -0.39 -2.91 2.52; Si(s) -0.74 1.22 0.08; Ru(s) 0.48 -1.46 -0.13; Si(s) -2.45 -1.10 -0.05; Ru(s) -1.31 -3.72 -0.07"}}, "run_times": ["a search for a fragment's poses with the learned potential PET-MAD (70 atoms): 289 s on 16 vCPUs (Intel Xeon).", "a search for a step's saddles with the learned potential PET-MAD (70 atoms): 341 s on 16 vCPUs (Intel Xeon).", "rev-vdW-DF2 search for a saddle and its ends in our DFT code, with the learned potential PET-MAD choosing the steps, 2 runs (70 atoms): 215 to 281 s each on 16 vCPUs (AMD EPYC).", "rev-vdW-DF2 relaxation of a slab in our DFT code (64 atoms): 22 s on 16 vCPUs (AMD EPYC).", "rev-vdW-DF2 single point on a slab in our DFT code, with a search for lower electronic states, 3 runs (64 to 70 atoms): 13 to 185 s each on 16 vCPUs (AMD EPYC).", "r²SCAN+rVV10 single point on a slab in our DFT code, with a search for lower electronic states, 2 runs (64 to 70 atoms): 57 to 177 s each on 16 vCPUs (AMD EPYC).", "optB88-vdW single point on a slab in our DFT code, with a search for lower electronic states, 2 runs (64 to 70 atoms): 25 to 29 s each on 16 vCPUs (AMD EPYC).", "RPBE single point on a slab in our DFT code, with a search for lower electronic states, 2 runs (64 to 70 atoms): 15 to 84 s each on 16 vCPUs (AMD EPYC, Intel Xeon).", "searches for saddles and their ends with a learned potential, and not DFT (70 atoms): 12 s on one shared H100.", "rev-vdW-DF2 force constants of an adsorbate by finite differences in our DFT code (70 atoms): 289 s on 16 vCPUs (AMD EPYC)."]}